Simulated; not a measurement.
{"formula": "HgP2", "space_group": "R3m", "property": "refractive index and optical absorption", "method": {"name": "r²SCAN+rVV10 by independent particles, moved to HSE06's gap, without excitons, local fields, phonons or spin–orbit coupling", "program": "dft", "known_error": "In our tests on 54 crystals with direct gaps over 1.2 eV, it missed the refractive index measured below the gap by 3% on average, while Abbe numbers were about a quarter too high, and absorption near the edge was often only half the measured."}, "notes": ["Local fields would lower the index and the absorption most for light polarised perpendicular to its layers. In our tests on four layered semiconductors, that index less the one within the layers was 0.2 to 0.6 too high, so a large birefringence may be half the real one, and a small one many times too small or of the wrong sign.", "Coordinates of k are in the reciprocal axes of the conventional cell.", "The remaining notes are on the crystal's structure and ground state.", "Without spin–orbit coupling, a narrow gap in r²SCAN+rVV10 of a compound of Sb, Te, Hg or Tl can be too wide as well as too narrow."], "caution": "Some of these results are doubtful; see the notes after them.", "values": {"refractive_index_at_long_wavelengths": 4.15, "electronic_permittivity": 17.3, "refractive_index_at_589_nm": 3.36, "refractive_index_at_589_nm_by_polarisation": {"across c": 3.4, "along c": 3.33}, "birefringence_at_long_wavelengths": 0.923, "birefringence_at_589_nm": 0.071, "abbe_number": null, "onset_of_direct_absorption_at_1_per_μm_eV": 1.05, "onset_above_band_gap_eV": 0.3, "onset_of_direct_absorption_at_10_per_μm_eV": 1.21, "direct_absorption_at_589_nm_per_μm": 42, "efficiency_of_an_ideal_solar_cell_0.5_μm_thick_by_direct_absorption_percent": 19.2}, "structure": {"cell": {"a": 3.263, "c": 22.164}, "sites": [["Hg", "3a", 0, 0, 0], ["P", "3a", 0, 0, 0.1975], ["P", "3a", 0, 0, 0.4753]], "relaxed_in": "r²SCAN+rVV10", "starting_structure": "a calculated one from the Alexandria database"}, "ground_state": {"method": "r²SCAN+rVV10", "program": "dft", "energy_above_hull_meV_per_atom": 41, "magnetic_order": "none"}, "notes_on_the_results": {"notes": ["Every transition is moved up by 0.11 eV, which makes the least direct gap 1.05 eV, as in HSE06. The band gap in HSE06 is 0.74 eV, and without phonons nothing is absorbed between the two.", "The transition across r²SCAN+rVV10's least direct gap, at the zone-boundary point k = (0, 0.5, 1), is allowed: its Kane energy 2|p|²/m is 4.48 eV, as a mean over polarisations (5.9 across c and 1.7 along c).", "The polarisations' onsets lie close together: their spread, from where one reaches 1 per μm to where all do, is 0.02 eV.", "Up to 8 eV, the mean ε₂, smoothed, has peaks of 20 at 1.6 eV, 12 at 3.3 eV and 21 at 4.4 eV.", "Light of 589 nm lies above the direct gap, so the index there is the real part of a complex one, which we haven't tested and which can change fast with the wavelength. The mean index doesn't rise from 656 nm to 486, where it is 3.71 and 3.34, so it has no Abbe number.", "Sunlight (AM1.5G) offers 58.1 mA/cm² above the band gap of 0.74 eV, of which a film 500 nm thick on a mirror, with no reflection at its front, absorbs 45.6 by direct transitions. With only the radiative loss of a perfect absorber with that gap, a film's efficiency would be 19.2%.", "Spin–orbit coupling, which is left out, narrows the least direct gap by 0.09 eV, and may move the onsets by as much.", "The onsets share the error of HSE06's gap. In our tests on 27 semiconductors to which it gave under 1 eV, HSE06 missed the measured gap by 0.2 eV on average.", "The remaining notes are on the crystal's structure and ground state.", "Another structure of this formula, one built by analogy with a form of CdP₂, in space group Pna2_1, lies 37 meV per atom below the crystal."]}, "run_times": {"this_property": ["HSE06 single point with band energies (3 atoms, 256 k-points, bands at 8 k-points): 17 s on 16 vCPUs (AMD EPYC).", "r²SCAN+rVV10 single point with independent-particle optics, 2 runs (3 atoms, 578 k-points): 13 s (1 k-point for the optics, 6 empty bands) and 92 s (14 empty bands) on 4 vCPUs (AMD EPYC).", "Together these used 12 vCPU-minutes."]}}